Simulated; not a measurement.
{"formula": "CaTaO2N", "space_group": "Pmc2_1", "property": "relaxed structure and ground state", "method": {"name": "LDA", "program": "dft", "in_general": "The crystal is relaxed with density functional theory in a plane-wave PAW code, using LDA, the local density approximation, with spin. DFT starts from a learned potential's guess (PET-MAD or PET-OMat) where that lies near the starting structure, and from the starting structure too where the guess goes far. A few collinear magnetic orders are tried wherever a moment survives, and the relaxation keeps the starting symmetry unless such an order lowers it. All this is at 0 K, for perfectly ordered crystals, without zero-point energy, spin–orbit coupling, a Hubbard U or long-range dispersion forces.", "caveats": ["Its PAW files were made for PBE, and in tests two programs' LDA formation energies typically differed by 0.01 eV per atom, and by 0.02 in oxides.", "The real crystal has O and N mixed. This is an ordered model of it."]}, "structure": {"cell": {"a": 7.691, "b": 5.474, "c": 5.597}, "sites": [["Ca", "2a", 0, 0.2339, 0], ["Ca", "2b", 0.5, 0.2602, 0.0936], ["Ta", "4c", 0.2542, 0.2636, 0.55], ["O", "2a", 0, 0.3351, 0.5625], ["O", "2b", 0.5, 0.1465, 0.5095], ["O", "4c", 0.1988, 0.0409, 0.2471], ["N", "4c", 0.2989, 0.4616, 0.8287]], "relaxed_in": "LDA", "starting_structure": "a calculated one from the Materials Project", "before_relaxation": {"space_group": "Pmc2_1", "cell": {"a": 7.858, "b": 5.597, "c": 5.715}, "sites": [["Ca", "2a", 0, 0.2321, 0], ["Ca", "2b", 0.5, 0.2577, 0.0868], ["Ta", "4c", 0.2541, 0.2654, 0.5494], ["O", "2a", 0, 0.332, 0.5555], ["O", "2b", 0.5, 0.1533, 0.5084], ["O", "4c", 0.202, 0.0376, 0.2414], ["N", "4c", 0.296, 0.4643, 0.8212]]}}, "values": {"volume_Å3_per_atom": 11.78, "density_g_per_cm3": 7.53, "formation_energy_eV_per_atom": -2.76, "band_gap_eV": 1.53, "least_direct_gap_eV": 1.55, "magnetic_order": "none"}, "notes_on_the_results": {"notes": ["Relaxed CaTaO₂N: space group Pmc2_1, 20 atoms in the primitive cell, 11.78 Å³ per atom, 7.53 g/cm³", "Neighbours: Ca1 has 6 O at 2.32 to 2.57 Å and 2 N at 2.79 Å [2 more O at 3.13 to 3.20 Å]. Ca2 has 4 O (1 at 2.28, 1 at 2.41 and 2 at 2.75 Å) and 4 N (2 at 2.41 and 2 at 2.54 Å) [2 more O at 3.28 to 3.33 Å]. Ta has 2 N at 1.93 and 1.98 Å and 4 O at 2.00 to 2.13 Å [TaN₂O₄ octahedron, angles 85 to 96°]. O1 and O2 have 2 Ta at 2.00 to 2.01 Å (140 to 157° apart) and 2 Ca at 2.28 to 2.51 Å. O3 has 2 Ta at 2.04 and 2.13 Å and 3 Ca (1 at 2.32, 1 at 2.57 and 1 at 2.75 Å). N has 2 Ta at 1.93 and 1.98 Å (154° apart) and 3 Ca (1 at 2.41, 1 at 2.54 and 1 at 2.79 Å). The shortest Ca–Ta distance is 3.18 Å, Ta–Ta 3.78 Å and Ca–Ca 3.79 Å.", "Formation energy: −2.760 eV per atom, from fcc Ca (space group Fm-3m), bcc Ta (space group Im-3m), O₂ molecules and N₂ molecules.", "Magnetism: no moments survive from a start with parallel spins.", "Band gap (LDA): 1.53 eV, indirect, from the zone-boundary point k = (0.5, 0, 0) to Γ. The least direct gap is 1.55 eV, at Γ. Here k is in the reciprocal axes of the conventional cell."]}, "run_times": {"this_calculation": ["The learned potential PET-MAD, first guess at the structure, which DFT may not use (20 atoms): 10 s on 4 vCPUs (AMD EPYC).", "LDA single point, 2 runs (20 atoms): 16 s (36 k-points, spin-polarised) and 21 s (180 k-points) on 4 vCPUs (AMD EPYC).", "LDA relaxation (20 atoms, 36 k-points, 7 steps): 15 s on 4 vCPUs (AMD EPYC).", "LDA single point with band energies, 2 runs (20 atoms, 36 k-points): 11 s (bands at 16 k-points) and 23 s (bands at 71 k-points) on 4 vCPUs (AMD EPYC).", "Together these used 6.4 vCPU-minutes."]}}